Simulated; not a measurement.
{"formula": "CdMoTeO6", "space_group": "P-42_1m", "property": "a calculation that gave no result", "of": "the paramagnet's gap, local moments and mass enhancement, from its d electrons' repulsion", "method": {"name": "DFT+DMFT, starting from the crystal as relaxed in r²SCAN+rVV10", "program": "Quantum ESPRESSO 7.5", "settings": {"double_counting": "following", "bands": "pbesol", "kelvin": 600, "anion_u": true}, "in_general": "Dynamical mean-field theory solves open d shells' density–density repulsion by quantum Monte Carlo, without magnetic order, spin–orbit coupling or correlations between atoms. It starts from DFT, with a fixed U lowering anions' p levels. U is from linear response (±0.5 eV), and J 70% of the atom's. Gaps are mostly within 1 eV of measurement (Fe₂O₃'s is nearly doubled), γ within about threefold. Some Mott insulators stay metallic. This calculation starts from PBEsol's bands. In our tests its gaps on r²SCAN's and PBEsol's bands differed by up to about 0.8 eV, either way. On r²SCAN's its γ was lower in 9 of 10 metals, typically by 15%, and so further below measurement in 8. On r²SCAN's bands over a third of the high-spin oxides of Mn, Fe and Co didn't settle, and so got no values. On PBEsol's, the fluoride MnF₂'s gap is 2 to 4 eV too narrow. Quantum ESPRESSO gives the bands and U. TRIQS gives the orbitals and lattice sums, and w2dynamics the Monte Carlo, which TRIQS repeats. Our own scripts run the loop, fit the self-energy, and derive gaps, masses and γ."}, "notes": ["Its times may leave out other runs that it had begun."], "structure": {"cell": {"a": 5.261, "c": 8.991}, "sites": [["Cd", "2a", 0, 0, 0], ["Mo", "2c", 0, 0.5, 0.3155], ["Te", "2c", 0, 0.5, 0.7383], ["O", "4e", 0.1821, 0.6821, 0.4321], ["O", "4e", 0.2823, 0.7823, 0.7869], ["O", "4e", 0.306, 0.806, 0.1258]], "relaxed_in": "r²SCAN+rVV10", "starting_structure": "a measured one from the Crystallography Open Database"}, "notes_on_the_results": {"notes": ["In PBEsol without spin, the d shell of Mo has under 0.25 states in the nearest 1.5 eV of the filled bands or of the empty ones. That is this method's cut-off, so it finds no open shell to correlate."]}, "run_times": {"this_calculation": ["Quantum ESPRESSO, PBEsol ground state with its orbital projections (18 atoms): 32 s on 16 vCPUs (AMD EPYC)."]}}